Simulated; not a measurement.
{"formula": "Cu4P3Se4", "space_group": "P-1", "property": "band gap", "method": {"name": "HSE06, without phonons or spin–orbit coupling, but for the values that name the coupling", "program": "dft", "known_error": "In our tests on 80 compounds of Cu or Ag, HSE06 missed the measured gap by 0.35 eV on average, and was usually too narrow."}, "notes": ["HSE06's band edges were sought on its k-mesh, at points where the ground state's bands lie at or near their edges, and where its own levels pointed to a narrower gap. So a place that symmetry doesn't fix is usually taken from those bands, and is only rough.", "Coordinates of k are in the reciprocal axes of the conventional cell."], "structure": {"cell": {"a": 6.439, "b": 7.077, "c": 10.609, "alpha": 73.28, "beta": 75.19, "gamma": 77.37}, "sites": [["Cu", "2i", 0.1144, 0.0857, 0.0931], ["Cu", "2i", 0.1472, 0.5102, 0.2572], ["Cu", "2i", 0.295, 0.7882, 0.6907], ["Cu", "2i", 0.3739, 0.1213, 0.2552], ["P", "2i", 0.096, 0.0255, 0.5678], ["P", "2i", 0.1527, 0.3932, 0.9779], ["P", "2i", 0.3328, 0.5604, 0.0466], ["Se", "2i", 0.1943, 0.8424, 0.2917], ["Se", "2i", 0.2315, 0.4522, 0.7527], ["Se", "2i", 0.2904, 0.275, 0.4373], ["Se", "2i", 0.2925, 0.878, 0.9089]], "relaxed_in": "r²SCAN", "starting_structure": "a calculated one from the Materials Cloud three-dimensional crystals database, as copied in the data set Massive Atomic Diversity"}, "values": {"band_gap_eV": 1.69, "gap_type": "indirect", "valence_top_at": "near k = (−0.07, 0.36, 0.43)", "conduction_bottom_at": "near k = (0.54, 0.11, 0.22)", "least_direct_gap_eV": 1.91, "least_direct_gap_at": "zone-boundary point k = (0, 0.5, 0.5)", "band_gap_with_spin_orbit_eV": 1.69}, "ground_state": {"method": "r²SCAN", "program": "dft", "energy_above_hull_meV_per_atom": 7, "band_gap_eV": 1.07, "magnetic_order": "none"}, "notes_on_the_results": {"notes": ["Spin–orbit coupling doesn't change the gap in r²SCAN on this structure, and so is taken not to change HSE06's."]}, "run_times": {"this_property": ["HSE06 single point with band energies (22 atoms, 40 k-points, bands at 8 k-points): 89 s on 32 vCPUs (Intel Xeon).", "r²SCAN+SOC single point with band energies (22 atoms, 24 k-points, with a search for the band edges over many further k-points): 42 s on 16 vCPUs (AMD EPYC).", "Together these used 59 vCPU-minutes.", "Of these, the runs added for a study of the band edges with spin–orbit coupling (methods run: r²SCAN+SOC) used 11 vCPU-minutes.", "A calculation may also rest on runs that weren't added for it."]}}